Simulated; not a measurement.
{"material": "amorphous SiO₂/largely crystalline HfO₂ with an oxide layer of 75% Tb and 25% Y", "family": "dipole layers between amorphous silica and largely crystalline hafnia", "design": {"dopant": "Tb", "codopant": "Y", "share": 25}, "added_cations_1e14_per_cm2": {"Tb": 5.44, "Y": 1.81}, "method": "Learned potentials made this structure. NEP89 quenched the two films, and PET-MAD relaxed them, and then, with every mass set to 25 u, melted the middle of the stack at 5000 K, held it at 3200 K for 4.5 ps, cooled it to 1400 K in 9 ps and then to 100 K, and relaxed it. r²SCAN in our DFT code at 500 eV (PAW, Γ point, dipole correction) then relaxed it for up to 12 steps, towards 0.12 eV/Å. Atoms tagged 0 stayed where the potentials put them, and those tagged 2 moved as one body. The undoped stacks' and crystalline oxides' values were calculated beforehand in our DFT code, with the same PAW files. A threshold shift is the vacuum step of a blank, which is the same stack with a layer of HfO₂, less this stack's. The learned potential is poor for open 4f shells, so it melted Y in place of Tb, and only the DFT relaxation tells the two apart. There Tb is trivalent, with its 4f electrons held in the core, so their levels are left out of the gap.", "check_against_measurements": "This method missed its check: for six elements, differences between mean shifts were 0.32 V off, where 0.25 was allowed and predicting no change gives 0.44. That supports a large change's direction, and not its size. The other quantities are unchecked. No measured shift was compared for Tb. Measured with Y alone, in other stacks: −0.14 V for 0.1 nm of its oxide, and −0.22 V for 0.7 nm (Zheng et al., IEEE Transactions on Electron Devices, 2022).", "limits": "There is no silicon channel, gate metal or fixed charge, and the layer was put at the interface by hand. The potentials have no explicit long-range electrostatics. PET-MAD's energies favour large dipoles more than r²SCAN's do, so it probably exaggerates differences between layers. The slab's free faces can set its gap. The melt's height is fixed by an assumed volume for each oxide, which the added thickness mostly repeats.", "note": "This is one small glass. Its step scatters from glass to glass by 0.6 to 1.2 V, depending on the layer, so only the mean of many is a prediction. A state's shares are as our DFT code divides it among the atoms, and another division would give other shares.", "caution": "Some of these results are doubtful; see the notes after them.", "zero_of_the_shifts": "The blank only adds HfO₂ to HfO₂, which should shift nothing, yet its vacuum step lies 0.26 ± 0.05 V from that of the stack with no layer, for an unknown cause. So the zero of these shifts is unsure by about that much, and those from the blank were mostly more negative than the measured ones.", "threshold_shift_of_all_cells_V": {"mean": -0.45, "standard_error": 0.07, "cells": 126, "mean_from_the_stack_with_no_layer": -0.193}, "r2SCAN": {"vacuum_step_hafnia_less_silica_eV": -1.984, "slab_gap_eV": 3.956, "highest_filled_state_shares": {"O": 0.96, "Si": 0.02, "Hf": 0.01, "Tb": 0.01, "Y": 0.0}, "lowest_empty_state_shares": {"O": 0.39, "Si": 0.0, "Hf": 0.61, "Tb": 0.0, "Y": 0.0}, "threshold_shift_V": 0.061, "largest_force_left_eV_per_angstrom": 0.823, "dopants": {"Tb": {"effective_coordination_number": 5.37, "oxygen_bond_angstrom": 2.311, "share_of_its_oxygens_on_Si": 0.59, "share_of_its_oxygens_on_Hf": 0.41}, "Y": {"effective_coordination_number": 5.1, "oxygen_bond_angstrom": 2.229, "share_of_its_oxygens_on_Si": 0.55, "share_of_its_oxygens_on_Hf": 0.55}}, "Si_O_Si_bridges": 39, "oxygens_on_one_Si": 18, "O_O_bonds": 0}, "structure_from_the_learned_potentials": {"cell_angstrom": [10.5, 10.5, 29.0], "elements": "O O O O O Si O Si O O O O Si O Si O Si O Si O O O O Si O Si Si Si O Si O O O Si O Si Si O Si Si O O Si O O Si O Si O O O O O O O Si Si O O O O Si O O O O O O Si O O Si O O O O Hf O Hf Hf Hf Hf O O O O O O O Hf O O O O O O Hf O Hf Hf O O O O O O Hf O O O O Hf O Hf O O O Hf O Hf O O O O Hf O O O O O Hf Hf Hf O O Hf Hf O O Hf O Hf Hf Hf O O O Tb O O O Y Tb Tb O Tb Tb Tb Y O O O O O", "tags": "11101000101010011001111111101001000111111101001000110011101000000100001011211122222121222121112122121111212211212121222222112212221211111211211211111111111111111111", "positions_angstrom": [[5.303, 0.723, 10.681], [2.221, 7.833, 9.863], [4.997, 7.047, 9.923], [7.817, 4.798, 7.923], [10.017, 3.469, 12.265], [1.522, 1.25, 6.172], [5.402, 3.393, 7.666], [4.64, 0.647, 6.303], [0.995, 1.191, 14.339], [2.52, 8.545, 5.352], [4.071, 4.566, 9.751], [1.077, 5.396, 6.653], [4.95, 10.405, 9.293], [9.558, 6.74, 7.884], [8.636, 4.002, 6.767], [9.516, 0.861, 9.127], [2.2, 7.595, 11.472], [3.071, 0.876, 6.058], [10.462, 2.067, 8.525], [2.896, 8.732, 12.387], [9.337, 9.066, 13.378], [7.543, 6.97, 9.419], [3.509, 0.328, 13.998], [0.557, 4.797, 16.592], [0.032, 1.036, 11.526], [9.646, 8.113, 12.1], [3.312, 9.14, 13.95], [1.106, 8.886, 6.069], [0.648, 7.464, 11.95], [4.436, 5.568, 5.671], [0.708, 10.421, 5.609], [0.522, 2.919, 9.768], [4.964, 9.688, 5.67], [10.241, 6.297, 6.465], [1.336, 2.779, 5.566], [6.457, 0.903, 11.842], [4.478, 5.823, 10.782], [7.917, 0.871, 11.156], [2.546, 1.449, 14.653], [9.359, 0.294, 10.656], [3.095, 6.182, 11.615], [9.126, 5.064, 10.148], [2.011, 4.146, 6.199], [9.444, 9.168, 10.815], [1.316, 8.785, 7.696], [4.153, 4.334, 8.151], [2.126, 2.781, 11.829], [5.995, 3.208, 6.142], [0.04, 7.7, 5.687], [4.352, 5.691, 7.292], [8.615, 6.869, 12.418], [6.107, 2.381, 12.487], [7.597, 3.036, 6.036], [9.241, 5.176, 5.797], [3.36, 10.026, 9.391], [0.61, 2.596, 11.358], [6.393, 7.907, 10.047], [9.753, 3.099, 7.508], [6.54, 8.333, 11.581], [5.626, 4.54, 5.277], [3.855, 8.33, 7.591], [4.02, 8.399, 5.961], [4.667, 7.1, 5.225], [5.421, 1.825, 5.538], [1.115, 1.322, 7.717], [6.071, 9.242, 9.174], [2.792, 3.655, 7.552], [5.012, 0.698, 7.887], [2.661, 8.774, 8.613], [3.067, 4.83, 5.157], [5.52, 5.11, 11.796], [8.626, 5.834, 8.852], [5.781, 0.374, 20.223], [3.208, 2.922, 14.309], [2.297, 1.993, 23.842], [5.426, 4.106, 14.97], [4.04, 9.594, 19.771], [4.097, 6.423, 18.557], [7.547, 8.39, 23.415], [2.296, 5.804, 22.32], [0.547, 8.391, 23.418], [0.547, 3.14, 23.417], [7.547, 6.917, 22.027], [7.393, 0.464, 18.169], [0.546, 9.642, 21.833], [0.657, 0.173, 17.888], [0.548, 1.669, 22.027], [5.798, 7.245, 23.841], [0.547, 4.392, 21.834], [6.995, 4.685, 16.146], [9.295, 9.684, 23.788], [2.026, 8.889, 14.918], [5.999, 5.691, 20.093], [8.776, 1.191, 15.387], [9.296, 1.993, 23.841], [9.299, 10.417, 20.087], [4.048, 8.39, 23.418], [7.546, 1.668, 22.027], [5.797, 1.711, 18.314], [5.796, 5.804, 22.319], [10.18, 5.951, 15.869], [3.672, 3.02, 18.359], [5.864, 3.146, 19.758], [9.248, 5.471, 20.291], [2.296, 7.244, 23.843], [0.127, 7.958, 18.502], [5.796, 0.555, 22.316], [9.297, 7.243, 23.842], [0.972, 2.689, 18.781], [7.864, 7.93, 18.735], [4.045, 4.39, 21.836], [0.604, 9.559, 19.598], [7.546, 9.641, 21.831], [3.947, 3.564, 16.235], [4.045, 9.64, 21.834], [4.122, 0.351, 18.243], [2.294, 9.685, 23.791], [2.296, 0.555, 22.318], [0.547, 6.918, 22.028], [9.297, 0.555, 22.316], [5.796, 1.994, 23.842], [5.796, 4.436, 23.793], [2.41, 8.444, 19.599], [2.261, 5.236, 20.053], [7.546, 3.14, 23.418], [4.047, 1.668, 22.028], [9.077, 8.671, 16.213], [4.046, 6.916, 22.031], [7.544, 4.391, 21.834], [2.294, 4.435, 23.794], [7.633, 4.233, 19.635], [9.297, 5.804, 22.318], [7.413, 9.634, 19.658], [7.84, 5.477, 18.037], [7.434, 3.026, 17.502], [2.311, 1.396, 18.233], [4.274, 4.593, 19.539], [9.296, 4.433, 23.79], [2.241, 0.427, 20.143], [6.113, 6.778, 18.219], [5.797, 9.686, 23.79], [0.296, 4.193, 19.829], [9.167, 7.148, 17.319], [4.047, 3.139, 23.418], [5.264, 1.926, 16.376], [5.575, 8.5, 19.217], [6.868, 6.738, 16.223], [10.49, 9.734, 15.04], [2.603, 1.722, 16.277], [0.28, 5.322, 18.142], [6.552, 0.083, 13.259], [9.906, 2.718, 14.356], [6.832, 8.418, 13.637], [4.111, 3.376, 12.365], [4.752, 8.496, 14.268], [6.687, 1.847, 14.714], [8.164, 4.836, 11.993], [9.298, 1.723, 17.726], [2.035, 6.734, 18.315], [10.424, 3.337, 16.363], [9.134, 2.938, 19.652], [7.975, 3.85, 14.483], [2.197, 4.883, 16.485], [5.327, 4.727, 17.445]]}, "structure_after_r2SCAN": {"cell_angstrom": [10.5, 10.5, 29.0], "elements": "O O O O O Si O Si O O O O Si O Si O Si O Si O O O O Si O Si Si Si O Si O O O Si O Si Si O Si Si O O Si O O Si O Si O O O O O O O Si Si O O O O Si O O O O O O Si O O Si O O O O Hf O Hf Hf Hf Hf O O O O O O O Hf O O O O O O Hf O Hf Hf O O O O O O Hf O O O O Hf O Hf O O O Hf O Hf O O O O Hf O O O O O Hf Hf Hf O O Hf Hf O O Hf O Hf Hf Hf O O O Tb O O O Y Tb Tb O Tb Tb Tb Y O O O O O", "tags": "11101000101010011001111111101001000111111101001000110011101000000100001011211122222121222121112122121111212211212121222222112212221211111211211211111111111111111111", "positions_angstrom": [[5.374, 0.798, 10.663], [2.325, 7.853, 9.913], [5.052, 6.949, 9.889], [7.817, 4.798, 7.923], [10.195, 3.403, 12.102], [1.522, 1.25, 6.172], [5.402, 3.393, 7.666], [4.64, 0.647, 6.303], [1.375, 1.232, 13.949], [2.52, 8.545, 5.352], [4.078, 4.492, 9.758], [1.077, 5.396, 6.653], [4.955, 10.393, 9.283], [9.558, 6.74, 7.884], [8.636, 4.002, 6.767], [9.543, 0.826, 9.053], [2.336, 7.515, 11.51], [3.071, 0.876, 6.058], [10.462, 2.067, 8.525], [2.997, 8.58, 12.56], [9.665, 9.146, 13.151], [7.578, 6.979, 9.432], [3.763, 0.113, 14.07], [0.876, 5.063, 16.057], [0.152, 0.937, 11.363], [9.843, 8.03, 11.999], [3.561, 8.954, 14.073], [1.106, 8.886, 6.069], [0.8, 7.288, 11.951], [4.436, 5.568, 5.671], [0.708, 10.421, 5.609], [0.579, 2.948, 9.687], [4.964, 9.688, 5.67], [10.241, 6.297, 6.465], [1.336, 2.779, 5.566], [6.701, 0.788, 11.737], [4.571, 5.744, 10.794], [8.026, 0.398, 11.001], [2.932, 1.448, 14.301], [9.535, 0.098, 10.517], [3.232, 6.133, 11.633], [9.162, 5.037, 10.106], [2.011, 4.146, 6.199], [9.748, 8.981, 10.618], [1.316, 8.785, 7.696], [4.153, 4.334, 8.151], [2.281, 2.609, 11.594], [5.995, 3.208, 6.142], [0.04, 7.7, 5.687], [4.352, 5.691, 7.292], [8.733, 6.881, 12.394], [6.698, 2.38, 12.19], [7.597, 3.036, 6.036], [9.241, 5.176, 5.797], [3.363, 10.048, 9.395], [0.739, 2.495, 11.22], [6.402, 7.861, 10.085], [9.753, 3.099, 7.508], [6.53, 8.231, 11.626], [5.626, 4.54, 5.277], [3.855, 8.33, 7.591], [4.02, 8.399, 5.961], [4.667, 7.1, 5.225], [5.421, 1.825, 5.538], [1.115, 1.322, 7.717], [6.044, 9.214, 9.233], [2.792, 3.655, 7.552], [5.012, 0.698, 7.887], [2.661, 8.774, 8.613], [3.067, 4.83, 5.157], [5.653, 4.927, 11.647], [8.626, 5.834, 8.852], [6.082, 0.59, 19.678], [3.855, 2.687, 13.746], [2.601, 2.214, 23.276], [5.806, 4.332, 14.513], [4.318, 9.83, 19.196], [4.306, 6.689, 17.89], [7.851, 8.612, 22.849], [2.599, 6.025, 21.754], [0.851, 8.613, 22.852], [0.851, 3.361, 22.851], [7.851, 7.138, 21.461], [7.645, 0.68, 17.626], [0.85, 9.863, 21.267], [0.976, 0.462, 17.338], [0.851, 1.89, 21.462], [6.102, 7.467, 23.275], [0.851, 4.613, 21.269], [7.322, 4.816, 15.726], [9.599, 9.906, 23.223], [2.304, 8.749, 15.15], [6.248, 5.982, 19.522], [9.238, 1.244, 15.125], [9.6, 2.214, 23.275], [9.6, 10.687, 19.445], [4.351, 8.611, 22.852], [7.85, 1.889, 21.461], [6.064, 1.97, 17.892], [6.1, 6.025, 21.753], [10.357, 6.103, 15.328], [3.945, 3.316, 17.828], [6.129, 3.419, 19.293], [9.568, 5.808, 19.707], [2.6, 7.465, 23.278], [0.427, 8.34, 17.675], [6.1, 0.776, 21.751], [9.6, 7.465, 23.277], [1.308, 2.954, 18.494], [8.143, 8.089, 18.286], [4.348, 4.611, 21.27], [0.93, 9.769, 18.996], [7.85, 9.862, 21.266], [4.285, 3.777, 15.66], [4.349, 9.861, 21.268], [4.384, 0.657, 17.751], [2.598, 9.906, 23.226], [2.6, 0.776, 21.752], [0.851, 7.14, 21.462], [9.601, 0.777, 21.75], [6.1, 2.216, 23.276], [6.1, 4.657, 23.228], [2.726, 8.726, 18.722], [2.604, 5.491, 19.632], [7.85, 3.361, 22.852], [4.351, 1.889, 21.462], [8.963, 8.755, 15.648], [4.35, 7.138, 21.465], [7.848, 4.612, 21.268], [2.598, 4.656, 23.228], [7.919, 4.474, 19.126], [9.601, 6.026, 21.753], [7.694, 9.845, 19.083], [8.162, 5.695, 17.517], [7.723, 3.225, 17.106], [2.6, 1.72, 17.772], [4.479, 4.911, 18.983], [9.6, 4.655, 23.225], [2.523, 0.618, 19.608], [6.341, 6.996, 17.659], [6.101, 9.907, 23.225], [0.704, 4.653, 19.246], [9.403, 7.316, 16.833], [4.351, 3.361, 22.853], [5.551, 2.151, 15.954], [5.838, 8.809, 18.471], [7.138, 6.869, 15.69], [10.615, 9.955, 14.909], [2.836, 2.076, 15.807], [0.853, 5.782, 17.546], [6.639, 0.068, 13.207], [10.335, 2.822, 14.168], [7.125, 8.371, 13.693], [4.441, 2.903, 11.63], [4.953, 8.27, 14.458], [7.101, 1.894, 14.463], [8.192, 4.771, 11.955], [9.618, 1.923, 17.488], [2.475, 7.408, 16.946], [10.706, 3.598, 16.134], [9.472, 3.292, 19.212], [8.346, 3.857, 14.198], [2.485, 5.068, 15.684], [5.635, 4.941, 16.975]]}, "notes_on_the_results": {"known_limit": "Where our DFT code holds a lanthanide's 4f shell in the core, it uses pslibrary's PAW files with an added f projector. That projector was set by agreement with VASP, so a repeat in VASP isn't wholly independent. "}, "run_times": ["melt and quench of 2 cells with the learned potential PET-MAD, 64 runs (164 atoms): 2,499 to 4,549 s each on 4 vCPUs (AMD EPYC, Intel Xeon).", "r²SCAN relaxation in our DFT code, 127 runs (164 atoms): 147 to 1,082 s each on 16 vCPUs (AMD EPYC, Intel Xeon).", "HSE06 single point in our DFT code, 4 runs (164 atoms): 562 to 1,181 s each on 16 vCPUs (AMD EPYC, Intel Xeon)."]}